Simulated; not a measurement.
{"formula": "AcRh2Al5", "space_group": "Immm", "property": "relaxed structure and formation energy", "method": {"name": "r²SCAN", "program": "dft", "known_error": "On alloys and other crystals with few anions or none in our tests, it missed measured formation enthalpies by 0.05 eV per atom and volumes by 1.5% on average."}, "notes": ["A learned potential took the relaxation's first steps, and DFT finished it. No distortion of lower symmetry was looked for, except any that an order of spins or orbitals brings, so the crystal may be unstable against one.", "The values with spin–orbit coupling rest on a further run, with no atom moved. All the others leave it out.", "The hull is built from a list of measured and predicted phases of these elements, in the same method. Most of those were relaxed by a learned potential and then loosely by DFT, which in a few left the potential's cell as it was.", "In our tests the cohesive energies of 22 transition metals missed by 0.4 eV per atom on average, and a compound carries its elements' errors in proportion.", "The states at the Fermi level are averaged over about 0.1 eV.", "A label such as Al1 counts that element's sites, in the structure's order.", "The formation energy is relative to fcc Ac, fcc Rh and fcc Al.", "Our list of phases has no other structure of this formula, so none was compared.", "Actinium has no stable isotope, so this crystal is radioactive."], "values": {"formation_energy_eV_per_atom": -0.818, "energy_above_hull_meV_per_atom": 0, "cohesive_energy_eV_per_atom": 4.86, "band_gap_eV": 0.0, "states_at_fermi_level_per_eV_per_atom": 0.4, "unenhanced_sommerfeld_coefficient_mJ_per_K2_per_mol_of_atoms": 0.93, "density_g_per_cm3": 6.24, "volume_Å3_per_atom": 18.88, "magnetic_order": "none", "formation_energy_with_spin_orbit_eV_per_atom": -0.817, "band_gap_with_spin_orbit_eV": 0.0, "states_at_fermi_level_with_spin_orbit_per_eV_per_atom": 0.4, "dimensions_of_bonding": 3, "is_polar": false, "nearest_neighbours_Å": {"Rh–Al": 2.36, "Ac–Rh": 3.36}, "neighbours": {"Ac": "4 Rh at 3.36 Å, 14 Al (8 at 3.48, 2 at 3.64 and 4 at 3.65 Å) and 2 Ac at 4.14 Å", "Rh": "7 Al (1 at 2.36, 2 at 2.50 and 4 at 2.58 Å) and 2 Ac at 3.36 Å", "Al1": "2 Rh at 2.36 Å (180° apart), 8 Al at 2.96 Å and 2 Ac at 3.64 Å", "Al2": "3 Rh (1 at 2.50 and 2 at 2.58 Å), 6 Al at 2.72 to 3.24 Å and 3 Ac (2 at 3.48 and 1 at 3.65 Å)"}, "lowest_mixture_of_other_formulas": [{"formula": "AcRhAl4", "space_group": "Pmma", "share_of_atoms": 0.75, "formation_energy_eV_per_atom": -0.674, "structure_is_from": "Alexandria"}, {"formula": "RhAl", "space_group": "Pm-3m", "share_of_atoms": 0.25, "formation_energy_eV_per_atom": -1.167, "structure_is_from": "the Materials Project"}], "energy_above_that_mixture_meV_per_atom": -21}, "structure": {"cell": {"a": 4.144, "b": 7.279, "c": 10.014}, "sites": [["Ac", "2a", 0, 0, 0], ["Rh", "4j", 0.5, 0, 0.2647], ["Al", "2d", 0.5, 0, 0.5], ["Al", "8l", 0, 0.1866, 0.3383]], "relaxed_in": "r²SCAN", "before_relaxation": {"source": "a calculated one from the Open Quantum Materials Database", "space_group": "Immm", "cell": {"a": 4.159, "b": 7.338, "c": 10.011}, "sites": [["Ac", "2a", 0, 0, 0], ["Rh", "4j", 0.5, 0, 0.2626], ["Al", "2d", 0.5, 0, 0.5], ["Al", "8l", 0, 0.187, 0.3401]]}}, "notes_on_the_results": {"notes": ["The relaxed crystal is itself among the listed phases, one from Alexandria.", "No lower state came from starting with parallel or opposed spins."]}, "run_times": {"relaxation_and_ground_state": ["The learned potential PET-MAD, first guess at the structure, which DFT may not use (8 atoms): 12 s on 4 vCPUs (AMD EPYC).", "r²SCAN single point, 7 runs (8 atoms): from 10 s (288 k-points, light settings) to 79 s (288 k-points, spin-polarised, light settings) on 4 vCPUs (Intel Xeon), summing to 4.6 min.", "r²SCAN single point, 4 runs (16 atoms, 144 k-points, spin-polarised, light settings): 15 to 41 s each on 16 vCPUs (Intel Xeon), summing to 2.0 min.", "r²SCAN relaxation (8 atoms, 288 k-points, 6 steps): 18 s on 16 vCPUs (Intel Xeon).", "r²SCAN single point with band energies (8 atoms, 288 k-points, bands at 244 k-points): 10 s on 16 vCPUs (Intel Xeon).", "r²SCAN single point with density of states (8 atoms, 135 k-points, 1,080-point k-mesh for the density of states): 33 s on 4 vCPUs (Intel Xeon).", "r²SCAN+SOC single point with density of states (8 atoms, 135 k-points, 1,080-point k-mesh for the density of states): 52 s on 16 vCPUs (Intel Xeon).", "Together these used 74 vCPU-minutes."]}}